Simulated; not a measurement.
{"formula": "ScGaO3", "space_group": "R-3", "property": "Bader charges", "method": {"name": "r²SCAN, with Bader's analysis of the density", "program": "our DFT code", "known_error": "In our tests on over 100 crystals, our DFT code's and VASP's mean charges of an element differed by 0.01 e in the median, and by about 0.3 e at most, in perchlorates, where our DFT code's match a calculation with all the electrons."}, "notes": ["A Bader charge is not an oxidation state: in a salt it's usually smaller, and in an alloy it also counts how the atoms share the space.", "Our own script averages the atoms' charges, and gives any maximum of the density on a bond between two like atoms of a non-metal or metalloid to those atoms.", "The remaining notes are on the crystal's structure and ground state.", "The gap in r²SCAN is typically 20 to 30% too narrow, by our tests."], "caution": "The crystal's structure or ground state is in some doubt; see the notes after the results.", "values": {"mean_charges_e": {"Sc": 2.09, "Ga": 2.0, "O": -1.36}, "mean_basin_volumes_Å3": {"Sc": 8.4, "Ga": 7.2, "O": 12.5}}, "structure": {"cell": {"a": 5.157, "c": 13.856}, "sites": [["Sc", "6c", 0, 0, 0.141], ["Ga", "6c", 0, 0, 0.3519], ["O", "18f", 0.0158, 0.3099, 0.2529]], "relaxed_in": "r²SCAN", "starting_structure": "a calculated one from the Alexandria database"}, "ground_state": {"method": "r²SCAN", "program": "our DFT code", "energy_above_hull_meV_per_atom": 56, "magnetic_order": "none"}, "notes_on_the_results": {"notes": ["The remaining notes are on the crystal's structure and ground state.", "The crystal lies 56 meV per atom above another structure of this formula, one from the Materials Project in space group P6_3cm."]}, "run_times": {"this_property": ["Our DFT code, r²SCAN single point with Bader charges (10 atoms, 7×7×7 k-mesh): 11 s on 4 vCPUs (AMD EPYC)."]}}